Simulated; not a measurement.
{"property": "how strain changes a hop's barrier", "host": "orthorhombic NiSi", "formula": "NiSi", "defect": "an interstitial O", "symbol": "O_i", "method": "Plane-wave PAW DFT, in a supercell of 96 sites with 4×4×4 k-points, Methfessel–Paxton smearing of 0.2 eV and the defect's own symmetry, at 0 K and without vibrations, dispersion or spin–orbit coupling. The starts are the lowest form and the highest saddle of the lowest path for long-range travel that a search with elastic bands had found in r²SCAN, without strain and with an older build. PBEsol relaxed the atoms to 0.005 eV/Å without strain, and to 0.01 at each strain of the series. The saddle, to twice those forces, came from a minimum-mode search on 2×2×2 k-points that tested its curvature and order once but not its ends, and was mostly followed by relaxations across that mode and our own Newton steps along it. r²SCAN and RPBE each moved the atoms again, without strain. Each method has its own lattice and elastic constants, and its cutoff's middle is 510 eV in PBEsol, 570 eV in r²SCAN and 510 eV in RPBE. Each relaxed cell was searched for lower electronic states of that symmetry. A strained one starts from the unstrained structure and magnetic order, so another form may come lower under strain. Dipoles come from the stress less the perfect supercell's, averaged over the defect's own symmetry.", "known_error": "This kind missed its check against measurements. The main methods missed five measured migration volumes, all small and four of them in metals, by 93% of their mean size on average, and one in its sign. PBEsol came within 15% on average of ten activation volumes of diffusion in Cu, Ag, Au and Al, but those are mostly the vacancy's formation. Five interstitials' anisotropies at rest in bcc metals came within 4% on average, though four were measured only as one range. No compound or saddle's anisotropy was checked. The k-mesh suits the barrier and the migration volume, in which its error mostly cancels, but is coarse for each state's own relaxation volume and dipole. ", "definitions": "Strain and stress are positive in tension. The conventional cell's a lies along x and its b in the plane of x and y, and tensors are listed as xx, yy, zz, yz, xz and xy. The elastic dipole is minus the formation energy's slope in the strain, with the atoms' chemical potentials fixed. The relaxation volume is that energy's slope in the pressure, where 1 Å³ is 6.24 meV/GPa. It's the crystal's change of volume at a fixed number of sites. An atom's listed neighbours are only its nearest, and may leave out bonds that are over about a tenth longer. The barrier is the saddle's energy over the lowest form's, which needn't lie beside it, and leaves out the defect's formation. The migration dipole is the saddle's less the mean over the lowest form's orientations, and a positive migration volume means that pressure raises the barrier. Under biaxial strain the crystal is a film on the named plane with a free face, and under uniaxial stress a bar along the named direction with free sides, both by linear elasticity.", "notes": ["In this host the slopes under biaxial strain or uniaxial stress depend on the k-mesh, and are rough. In four repeats on a finer k-mesh in this host, a slope under biaxial strain or uniaxial stress moved by 12 to 43% of its record's largest.", "Another form lay within 0.15 eV of the lowest, and could fall below it under strain.", "Without strain, one such path runs only along one line, or any equivalent one, and the search found none as low that spreads further."], "host_crystal": {"space_group": "Pnma", "a_b_c_Å": {"PBEsol": [5.099, 3.359, 5.511], "r²SCAN": [5.111, 3.345, 5.568], "RPBE": [5.213, 3.379, 5.667]}, "volume_per_atom_Å3": {"PBEsol": 11.8, "r²SCAN": 11.9, "RPBE": 12.48}, "bulk_modulus_GPa": {"PBEsol": 182, "r²SCAN": 179, "RPBE": 156}, "elastic_constants_in_PBEsol_GPa": {"C11": 294, "C12": 178, "C13": 100, "C22": 244, "C23": 165, "C33": 246, "C44": 119, "C55": 142, "C66": 141}}, "lowest_form": {"structure_in_PBEsol": {"point_group_within_0.04_Å": "m", "in_words": "One O lies between the sites, with 1 Si at 1.69 Å, 1 Si at 1.93 Å and 3 Ni at 1.99 to 2.05 Å. The host's other largest moves are Ni by 0.33 Å, Ni by 0.33 Å and Si by 0.32 Å.", "nearest_atoms_Å": ["O 0.00 0.00 0.00", "Si -1.69 0.00 -0.16", "Si 1.16 0.00 1.54", "Ni 0.38 0.00 -1.96", "Ni 0.28 1.99 0.44", "Ni 0.28 -1.99 0.44"]}, "Bader_charges_and_volumes_in_PBEsol": "O -1.53 e and 9.7 Å³; the perfect host's Ni -0.57 e and 12.2 Å³; the perfect host's Si +0.57 e and 11.4 Å³", "elastic_dipole_eV": {"PBEsol": [10.2, 16.4, 10.8, 0.0, -1.0, 0.0], "r²SCAN": [12.3, 15.1, 13.9, 0.0, -1.1, 0.0], "RPBE": [11.6, 13.8, 13.6, 0.0, -1.0, 0.0]}, "relaxation_volume_Å3": {"PBEsol": 10.1, "r²SCAN": 12.2, "RPBE": 13.4}}, "saddle": {"structure_in_PBEsol": {"point_group_within_0.04_Å": "-1", "in_words": "One O lies between the sites, with 2 Si at 1.66 Å and 2 Ni at 2.08 to 2.09 Å. The host's other largest moves are Si by 0.39 Å and Si by 0.39 Å.", "nearest_atoms_Å": ["O 0.00 0.00 0.00", "Si -1.18 0.89 0.76", "Si 1.18 -0.89 -0.76", "Ni 0.04 -0.95 1.85", "Ni -0.04 0.95 -1.85"]}, "Bader_charges_and_volumes_in_PBEsol": "O -1.63 e and 9.7 Å³", "elastic_dipole_eV": {"PBEsol": [15.3, 13.2, 8.0, -1.2, -3.1, -2.7], "r²SCAN": [15.9, 13.3, 8.5, -2.0, -3.1, -2.3], "RPBE": [14.5, 11.8, 8.7, -2.0, -2.9, -2.2]}, "relaxation_volume_Å3": {"PBEsol": 10.0, "r²SCAN": 10.7, "RPBE": 11.6}}, "hop": {"largest_moves_between_its_ends": "O by (-0.2, -0.4, 0.8) Å", "barrier_eV": {"PBEsol": 0.34, "r²SCAN": 0.52, "RPBE": 0.37}, "migration_dipole_eV": {"PBEsol": [5.1, -3.2, -2.8, -1.2, -3.1, -2.7], "r²SCAN": [3.6, -1.8, -5.4, -2.0, -3.1, -2.3], "RPBE": [2.9, -1.9, -4.9, -2.0, -2.9, -2.2]}, "migration_volume_Å3": {"PBEsol": -0.1, "r²SCAN": -1.5, "RPBE": -1.7}, "slopes_of_the_barrier": {"meV_per_%_of_biaxial_strain": {"(0 0 1)": {"PBEsol": -49, "r²SCAN": -70, "RPBE": -58}}, "meV_per_%_of_strain_under_uniaxial_stress": {"[1 0 0]": {"PBEsol": -73, "r²SCAN": -45, "RPBE": -38}}}, "classical_rates_with_an_assumed_prefactor_of_1e13_per_s": {"at_400_°C": {"log10_of_hops_per_s": {"PBEsol": 10.5, "r²SCAN": 9.1, "RPBE": 10.2}, "factor_at_1_GPa_of_pressure": {"PBEsol": 1.0, "r²SCAN": 1.2, "RPBE": 1.2}, "range_of_the_methods_in_decades": 1.4}}}, "agreement_of_the_methods": "Each of the defect's volumes and slopes has 3 methods. Of the 5 that aren't close to zero, they agree on every sign, and their range is a median 30% of the largest size.", "series_in_PBEsol": {"hydrostatic_pressure": {"volume_change_%": [-1.5, 0.0, 1.5], "pressure_GPa": [2.82, 0.0, -2.63], "lowest_form": {"mean_distance_from_O_to_its_1_nearest_Si_Å": [1.692, 1.693, 1.687]}, "saddle": {"mean_distance_from_O_to_its_2_nearest_Si_Å": [1.66, 1.662, 1.665]}, "barrier_eV": [0.337, 0.338, 0.34]}, "biaxial_strain_on_(0 0 1)": {"strain_%": [-2.0, -1.0, 0.0, 1.0, 2.0], "stress_GPa": [-6.68, -3.2, 0.0, 2.91, 5.59], "volume_change_per_unit_strain": 0.92, "lowest_form": {"mean_distance_from_O_to_its_1_nearest_Si_Å": [1.655, 1.671, 1.693, 1.7, 1.705]}, "saddle": {"mean_distance_from_O_to_its_2_nearest_Si_Å": [1.65, 1.656, 1.662, 1.669, 1.675]}, "barrier_eV": [0.465, 0.393, 0.338, 0.295, 0.272]}, "uniaxial_stress_along_[1 0 0]": {"strain_%": [-1.0, 0.0, 1.0], "stress_GPa": [-1.74, 0.0, 1.46], "volume_change_per_unit_strain": 0.32, "lowest_form": {"mean_distance_from_O_to_its_1_nearest_Si_Å": [1.696, 1.693, 1.68]}, "saddle": {"mean_distance_from_O_to_its_2_nearest_Si_Å": [1.661, 1.662, 1.664]}, "barrier_eV": [0.413, 0.338, 0.267]}}, "run_times": ["PBEsol relaxation and search for lower states of the perfect supercell, in the DFT code (96 atoms): 50 s on 32 vCPUs (AMD EPYC).", "PBEsol relaxation and search for lower states, in the DFT code (97 atoms): 206 s on 32 vCPUs (AMD EPYC).", "PBEsol relaxations and searches for lower states under strain of the perfect supercell, in the DFT code, 3 runs (96 atoms): 115 to 223 s each on 32 vCPUs (AMD EPYC).", "PBEsol relaxations and searches for lower states under strain, in the DFT code, 3 runs (97 atoms): 366 to 773 s each on 32 vCPUs (AMD EPYC).", "PBEsol saddle search, in the DFT code (97 atoms): 164 s on 32 vCPUs (AMD EPYC).", "PBEsol saddle search and search for lower states, in the DFT code (97 atoms): 328 s on 32 vCPUs (AMD EPYC).", "PBEsol saddle searches and searches for lower states under strain, in the DFT code, 3 runs (97 atoms): 434 to 931 s each on 32 vCPUs (AMD EPYC).", "r²SCAN relaxation and search for lower states of the perfect supercell, in the DFT code (96 atoms): 93 s on 32 vCPUs (AMD EPYC).", "r²SCAN relaxation and search for lower states, in the DFT code (97 atoms): 322 s on 32 vCPUs (AMD EPYC).", "r²SCAN saddle search and search for lower states, in the DFT code (97 atoms): 1,306 s on 32 vCPUs (AMD EPYC).", "RPBE relaxation and search for lower states of the perfect supercell, in the DFT code (96 atoms): 75 s on 32 vCPUs (AMD EPYC).", "RPBE relaxation and search for lower states, in the DFT code (97 atoms): 200 s on 32 vCPUs (AMD EPYC).", "RPBE saddle search and search for lower states, in the DFT code (97 atoms): 386 s on 32 vCPUs (AMD EPYC)."]}